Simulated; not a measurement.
{"formula": "CaMn3Sn4O12", "space_group": "Im-3", "property": "band gap and magnetic moments under pressure", "method": {"name": "r²SCAN+U (U = 1.7 eV on Mn), from cells of slightly less and more volume with the shape and atoms relaxed, at 0 K", "program": "dft", "known_error": "In our tests of r²SCAN on nine mostly stiff crystals without moments, the gap's dE/d ln V was on average 1.0 eV from the measured one and its dE/dP 7 meV per GPa, though a soft crystal's error per GPa can be many times that, and those tests say nothing of a magnet's slopes."}, "notes": ["The slopes leave out spin–orbit coupling, which can change them.", "The remaining notes are on the crystal's structure and ground state.", "In our tests on oxides of divalent Mn or Ni, the gap in r²SCAN with a U was mostly too narrow, by up to 1.8 eV.", "r²SCAN+U can choose the wrong magnetic order, or give one to a crystal that really has none."], "values": {"gap_slope_with_pressure_meV_per_GPa": 22.9, "gap_slope_with_log_volume_eV": -4.26, "least_direct_gap_slope_with_log_volume_eV": -4.23, "log_moment_slope_with_log_volume": 0.03, "hydrostatic_bulk_modulus_GPa": 186}, "structure": {"cell": {"a": 7.808}, "sites": [["Ca", "2a", 0, 0, 0], ["Mn", "6b", 0, 0.5, 0.5], ["Sn", "8c", 0.25, 0.25, 0.25], ["O", "24g", 0, 0.1836, 0.2998]], "relaxed_in": "r²SCAN+U (U = 1.7 eV on Mn)", "starting_structure": "a calculated one from the Open Quantum Materials Database"}, "ground_state": {"method": "r²SCAN+U", "program": "dft", "energy_above_hull_meV_per_atom": 49, "band_gap_eV": 0.95, "band_gap_with_spin_orbit_eV": 0.96, "magnetic_order": "antiferromagnetic"}, "notes_on_the_results": {"notes": ["With 2% less and more volume (steps of 0.02 in ln V), and the shape and atoms relaxed, in the same magnetic order, the pressure changes by +3.89 and −3.55 GPa, which is a bulk modulus of 186 GPa.", "The r²SCAN+U gap changes by +85 meV when squeezed and by −85 meV when stretched, so dE/d ln V is −4.26 eV and dE/dP is 22.9 meV per GPa.", "The least direct gap changes by +88 meV when squeezed and by −81 meV when stretched, so its dE/d ln V is −4.23 eV and its dE/dP is 22.8 meV per GPa.", "The integral of the spin density's size, which is 0.74 μB per atom, changes by −0.06% when squeezed and by +0.06% when stretched, so d ln m/d ln V is 0.03."]}, "run_times": {"this_property": ["r²SCAN+U relaxation in a fixed cell, 6 runs (40 atoms, 5×5×5 k-mesh, spin-polarised): from 30 s (2 steps) to 98 s (3 steps) on 16 vCPUs, summing to 6.7 min.", "r²SCAN+U single point with band energies, 3 runs (40 atoms, 5×5×5 k-mesh, spin-polarised): from 54 s (bands at 40 k-points) to 97 s (bands at 47 k-points) on 16 vCPUs (Intel Xeon), summing to 3.9 min.", "Together these used 2.8 vCPU-hours."]}}